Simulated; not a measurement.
{"formula": "La13Mg2", "space_group": "P-1", "property": "Bader charges", "method": {"name": "r²SCAN, with Bader's analysis of the density", "program": "our DFT code", "known_error": "In our tests on over 100 crystals, our DFT code's and VASP's mean charges of an element differed by 0.01 e in the median, and by about 0.3 e at most, in perchlorates, where our DFT code's match a calculation with all the electrons."}, "notes": ["Sites are numbered by element in the order of the structure's list, and are given only where an element's atoms differ by 0.05 e or more.", "A Bader charge is not an oxidation state: in a salt it's usually smaller, and in an alloy it also counts how the atoms share the space.", "Our own script averages the atoms' charges, and gives any maximum of the density on a bond between two like atoms of a non-metal or metalloid to those atoms.", "Electrons between the atoms, as in an electride, count as an atom's unless the density has a maximum there."], "values": {"mean_charges_e": {"La": 0.11, "Mg": -0.72}, "charges_of_unlike_sites_e": {"La1": 0.12, "La2": 0.26, "La3": -0.01, "La4": 0.19, "La5": -0.03, "La6": 0.13, "La7": 0.14}, "mean_basin_volumes_Å3": {"La": 36.4, "Mg": 31.1}}, "structure": {"cell": {"a": 6.663, "b": 9.122, "c": 9.898, "alpha": 63.2, "beta": 86.54, "gamma": 84.98}, "sites": [["La", "1a", 0, 0, 0], ["La", "2i", 0.1617, 0.2266, 0.2429], ["La", "2i", 0.1984, 0.4152, 0.8228], ["La", "2i", 0.2757, 0.5102, 0.4107], ["La", "2i", 0.3012, 0.655, 1.0014], ["La", "2i", 0.3387, 0.8358, 0.5933], ["La", "2i", 0.5059, 0.9103, 0.2061], ["Mg", "2i", 0.0458, 0.1563, 0.6182]], "relaxed_in": "r²SCAN", "starting_structure": "a calculated one from the Alexandria database"}, "ground_state": {"method": "r²SCAN", "program": "our DFT code", "energy_above_hull_meV_per_atom": 29, "magnetic_order": "none"}, "notes_on_the_results": {"notes": ["The remaining notes are on the crystal's structure and ground state.", "Another structure of this formula, one from Alexandria in space group P-1 too but with its atoms arranged differently, lies 8 meV per atom below the crystal."]}, "run_times": {"this_property": ["Our DFT code, r²SCAN single point with Bader charges (15 atoms, 180 k-points): 38 s on 16 vCPUs (AMD EPYC)."]}}